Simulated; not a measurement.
{"formula": "Sc4Mg3Ag", "space_group": "P4/mmm", "property": "electric field gradients and quadrupole couplings", "method": {"name": "r²SCAN", "program": "dft", "known_error": "In our tests on 74 crystals, none a known magnet or with a U, 83 quadrupole couplings lay typically 10% from the measured ones, but small ones can be far off, and in four salts with nearly degenerate d orbitals Fe's Mössbauer splittings were mostly 1.6 to 3 times too large."}, "notes": ["The gradients are for atoms at rest. Vzz is the tensor's principal value of largest size. A coupling is the size of eQVzz/h, for the isotope's tabulated quadrupole moment Q (Stone, IAEA, INDC(NDS)-0833, 2021). A site's number counts its element's sites in the structure's order.", "The gradients are those of the magnetic state, whose order, uneven filling of the orbitals or slight distortion can give a site a gradient or an asymmetry that the structure's symmetry forbids. Where it makes a site's atoms differ, the largest is given. An NQR line leaves out the hyperfine field of that order, which would split it."], "caution": "Some of these results are doubtful; see the notes after them.", "values": {"sites": {"Sc1": {"Vzz_1e21_V_per_m2": 0.36, "asymmetry": 0.0, "Vzz_axis": "along c", "isotope": "45Sc", "quadrupole_coupling_size_MHz": 1.91, "highest_NQR_line_MHz": 0.409}, "Sc2": {"Vzz_1e21_V_per_m2": 0.49, "asymmetry": 0.0, "Vzz_axis": "along c (towards a neighbouring Sc)", "isotope": "45Sc", "quadrupole_coupling_size_MHz": 2.62, "highest_NQR_line_MHz": 0.561}, "Mg1": {"Vzz_1e21_V_per_m2": -0.03}, "Mg2": {"Vzz_1e21_V_per_m2": 0.3, "asymmetry": 0.0, "isotope": "25Mg", "quadrupole_coupling_size_MHz": 1.42, "highest_NQR_line_MHz": 0.427}, "Ag": {"Vzz_1e21_V_per_m2": -3.28, "asymmetry": 0.0}}}, "structure": {"cell": {"a": 3.531, "c": 14.33}, "sites": [["Sc", "2g", 0, 0, 0.1301], ["Sc", "2g", 0, 0, 0.3866], ["Mg", "1c", 0.5, 0.5, 0], ["Mg", "2h", 0.5, 0.5, 0.2562], ["Ag", "1d", 0.5, 0.5, 0.5]], "relaxed_in": "r²SCAN", "starting_structure": "a calculated one from the Alexandria database"}, "ground_state": {"method": "r²SCAN", "program": "dft", "energy_above_hull_meV_per_atom": 5, "magnetic_order": "antiferromagnetic", "kind_of_order_is_decided_in_this_method": false}, "notes_on_the_results": {"notes": ["At Mg1, Mg2 and Ag, a coarser mesh of k-points may change the gradient by up to a quarter, or by 0.04 × 10²¹ V/m² where it is small.", "At Mg1 the asymmetry comes out as 0.00, and 25Mg's coupling and highest NQR line as 0.129 and 0.039 MHz. Only Vzz is given as a value, and it shows only that the gradient is near zero, since in a metal so small a one may be mostly the k-mesh's noise.", "The remaining notes are on the crystal's structure and ground state.", "The magnetic order is undecided, since the lowest states are too close to rank with confidence. DFT often gives a metal weak moments that the real one lacks, so this one's may not be real."]}, "run_times": {"this_property": ["r²SCAN single point with electric field gradients, 2 runs (8 atoms, spin-polarised): 79 s (972 k-points) and 96 s (2,312 k-points) on 16 vCPUs."]}}